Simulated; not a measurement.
{"formula": "Cu2CdGeTe2Se2", "space_group": "Fmm2", "property": "point defect", "of": {"defect": "In on Cd's site"}, "method": {"name": "HSE06 supercell at one k-point, with the atoms held where r²SCAN+rVV10 left them after a search in PBEsol, and corrected for its size", "program": "VASP 6.6.1, with our DFT code for the band gap and the permittivities, and pydefect 0.10.1 for the correction", "known_error": "Twenty donors' levels were 0.13 eV from measured ones on average, but the eight deeper than 0.1 eV were 0.3 off and the worst 1.2; those tests had no host whose gap r²SCAN closes."}, "notes": ["Charges from +1 to −1 were calculated, in a supercell of 48 atoms whose images lie 11.0 Å apart. There, at one mean-value k-point, away from Γ, VASP relaxed eleven defect structures with PBEsol, and then, with r²SCAN+rVV10, the best at each charge that the defect held. A relaxation stops, often at its first step in the second functional, once it is predicted to gain under 4 meV more in the first or 8 meV in the second, and that gain is counted. One that runs out of steps may have up to 50 meV left. The size correction (after Kumagai and Oba) uses a static permittivity of 12.8 to 13.6 by axis, from our DFT code's perturbation theory with r²SCAN. That functional gives this crystal a direct gap of only 0.06 eV, so the permittivity is a rough one, from a coarse k-mesh that avoids the points of high symmetry.", "A shallow level's depth isn't the hybrid's own, since the model takes its mass and permittivity from the study in r²SCAN.", "The remaining notes are on the crystal's structure and ground state.", "r²SCAN+rVV10 puts Cu's and Ag's filled d levels too high, so such a compound's gap is typically 0.6 to 1.1 eV too narrow, and can close."], "caution": "Some of these results are doubtful; see the notes after them.", "values": {"host_band_gap_eV": 0.61, "stable_charges": [1, 0], "transition_levels": [{"charges": "+1/0", "above_valence_band_eV": 0.59, "below_conduction_band_eV": 0.02, "kind": "shallow donor"}]}, "structure": {"cell": {"a": 8.407, "b": 8.452, "c": 11.439}, "sites": [["Cu", "8b", 0.25, 0.25, 0], ["Cd", "4a", 0, 0, 0.2255], ["Ge", "4a", 0, 0, 0.732], ["Te", "8c", 0, 0.2381, 0.8752], ["Se", "8d", 0.2285, 0, 0.6016]], "relaxed_in": "r²SCAN+rVV10", "starting_structure": "a calculated one from the Open Quantum Materials Database"}, "ground_state": {"method": "r²SCAN+rVV10", "program": "our DFT code", "energy_above_hull_meV_per_atom": 30, "magnetic_order": "none"}, "notes_on_the_results": {"notes": ["VASP then ran HSE06 on two of the defect's structures and on the perfect cell, with the atoms held. Those are the states that were stable in r²SCAN or might become so, and the hybrid hasn't tested any other charge. The valence-band top is the perfect cell's highest level, moved by r²SCAN's step from its k-point to the true top, and the gap of 0.6 eV is HSE06's by our DFT code. Spin–orbit coupling is left out, and may narrow that gap by up to a few tenths of an eV.", "As the Fermi level rises through the gap, the defect's charge goes from +1 to 0. (+1/0) is shallow: no deeper state of its electron was found, and a hydrogen-like model with a calculated band mass of 0.22 free-electron masses binds it by roughly 0.017 eV. No negative state was found to be stable in the gap.", "Counting from the valence-band top, the study from r²SCAN+rVV10's energies, in the same gap, has (+1/0) shallow, about 0.017 eV from the conduction-band bottom by a hydrogen-like model.", "At a charge of +1, it has 2 Se at 2.66 Å and 2 Te at 2.78 Å, where Cd had 2 Se at 2.69 Å and 2 Te at 2.80 Å.", "In HSE06 some of the charge is in a band at a charge of 0, so that state is left out.", "These further numbers aren't settled. A state at a charge of 0 isn't counted, since some of the charge is in a band. If it is counted, then by HSE06's own states, at +1 and 0, (+1/0) lies 0.51 eV inside the conduction band. The energy of so spread an electron depends on the cell. At its one k-point, the perfect crystal's lowest empty level lies 0.79 eV above the conduction-band bottom, and the electron gains up to 0.11 eV by exchange with itself.", "With so narrow a gap in r²SCAN the bands are far from parabolic, so the band mass is rough, and so is a shallow level's depth. Only the nearest neighbours are listed, so longer bonds may be left out.", "In r²SCAN+rVV10 the crystal's bands meet or nearly do, so its step to the valence-band top is rough."]}, "run_times": {"this_property": ["Our DFT code, r²SCAN single point, 2 runs (8 atoms): 12 s (4×4×4 k-mesh) and 37 s (432 k-points) on 4 vCPUs (AMD EPYC).", "Our DFT code, r²SCAN single point with band energies (8 atoms, 245 k-points, bands at 183 k-points): 16 s on 16 vCPUs (AMD EPYC).", "Our DFT code, r²SCAN single point with band energies, 3 runs (8 atoms): from 17 s (5×5×5 k-mesh, bands at 4 k-points) to 25 s (245 k-points, bands at 4 k-points) on 4 vCPUs (AMD EPYC), summing to 64 s.", "Our DFT code, HSE06 single point with band energies, 2 runs (8 atoms, 75 k-points): 90 s (bands at 4 k-points) and 1.7 min (bands at 3 k-points) on 16 vCPUs (AMD EPYC).", "Our DFT code, HSE06 single point (8 atoms, 75 k-points): 66 s on 16 vCPUs (AMD EPYC).", "Our DFT code, r²SCAN DFPT permittivity and Born charges with their ground state (8 atoms, 45 k-points): 14 min on 4 vCPUs (AMD EPYC).", "Our DFT code, r²SCAN DFPT Γ-point phonons with their ground state (8 atoms, 45 k-points): 14 min on 16 vCPUs (AMD EPYC).", "pydefect, finite-size charge corrections, 11 runs: 2 s each on 4 vCPUs, summing to 22 s.", "Its runs, timed or not, include those on the perfect crystal, and the semilocal search for the defect's structures."]}}